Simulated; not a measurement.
{"formula": "Ti4Zn5Al2", "space_group": "P2/m", "property": "electric field gradients and quadrupole couplings", "method": {"name": "r²SCAN", "program": "dft", "known_error": "In our tests on 74 crystals, none a known magnet or with a U, 83 quadrupole couplings lay typically 10% from the measured ones, but small ones can be far off, and in four salts with nearly degenerate d orbitals Fe's Mössbauer splittings were mostly 1.6 to 3 times too large."}, "notes": ["The gradients are for atoms at rest. Vzz is the tensor's principal value of largest size. A coupling is the size of eQVzz/h, for the isotope's tabulated quadrupole moment Q (Stone, IAEA, INDC(NDS)-0833, 2021). A site's number counts its element's sites in the structure's order.", "The gradients are those of the magnetic state, whose order, uneven filling of the orbitals or slight distortion can give a site a gradient or an asymmetry that the structure's symmetry forbids. Where it makes a site's atoms differ, the largest is given. An NQR line leaves out the hyperfine field of that order, which would split it.", "The remaining notes are on the crystal's structure and ground state.", "r²SCAN can give a metal moments that are too large, or that the real one lacks, and can choose the wrong order."], "caution": "Some of these results are doubtful; see the notes after them.", "structure": {"cell": {"a": 6.746, "b": 2.858, "c": 8.937, "beta": 93.72}, "sites": [["Ti", "2m", 0.1977, 0, 0.5514], ["Ti", "2m", 0.3541, 0, 0.0979], ["Zn", "1b", 0, 0.5, 0], ["Zn", "2n", 0.0746, 0.5, 0.2855], ["Zn", "2n", 0.2932, 0.5, 0.8301], ["Al", "2n", 0.4463, 0.5, 0.3614]], "relaxed_in": "r²SCAN", "starting_structure": "a calculated one from the Alexandria database"}, "values": {"sites": {"Ti1": {"Vzz_1e21_V_per_m2": -2.92, "asymmetry": 0.36, "isotope": "49Ti", "quadrupole_coupling_size_MHz": 17.4, "highest_NQR_line_MHz": 3.69}, "Ti2": {"Vzz_1e21_V_per_m2": -2.0, "asymmetry": 0.34, "isotope": "49Ti", "quadrupole_coupling_size_MHz": 12.0, "highest_NQR_line_MHz": 2.54}, "Zn1": {"Vzz_1e21_V_per_m2": -9.16, "asymmetry": 0.46, "isotope": "67Zn", "quadrupole_coupling_size_MHz": 27.0, "highest_NQR_line_MHz": 7.8}, "Zn2": {"Vzz_1e21_V_per_m2": -4.61, "asymmetry": 0.44, "isotope": "67Zn", "quadrupole_coupling_size_MHz": 13.6, "highest_NQR_line_MHz": 3.94}, "Zn3": {"Vzz_1e21_V_per_m2": -4.92, "asymmetry": 0.34, "isotope": "67Zn", "quadrupole_coupling_size_MHz": 14.5, "highest_NQR_line_MHz": 4.26}, "Al": {"Vzz_1e21_V_per_m2": 1.44, "asymmetry": 0.34, "Vzz_axis": "along b", "isotope": "27Al", "quadrupole_coupling_size_MHz": 5.09, "highest_NQR_line_MHz": 1.49}}}, "ground_state": {"method": "r²SCAN", "program": "dft", "energy_above_hull_meV_per_atom": 107, "magnetic_order": "antiferromagnetic", "kind_of_order_is_decided_in_this_method": false}, "notes_on_the_results": {"notes": ["By Löwdin's projections, Al's p orbital along the axis of Vzz holds 0.82 electrons, and the two across it 1.00 each on average. These counts move charge from anions to cations, so they compare only between sites with like neighbours, and to about 0.03 electron. In our tests an imbalance of under 0.2 electron followed the gradient poorly.", "At Ti1, Ti2, Zn1, Zn2 and Zn3, a coarser mesh of k-points may change the gradient by up to a quarter, or by 0.04 × 10²¹ V/m² where it is small.", "The remaining notes are on the crystal's structure and ground state.", "The magnetic order is undecided, since the lowest states are too close to rank with confidence."]}, "run_times": {"this_property": ["r²SCAN single point with electric field gradients, 2 runs (22 atoms, spin-polarised): 94 s (270 k-points) and 4.6 min (528 k-points) on 16 vCPUs (Intel Xeon).", "r²SCAN single point (22 atoms, 288 k-points, spin-polarised): 2.5 min on 16 vCPUs (Intel Xeon).", "Together these used 2.3 vCPU-hours."]}}